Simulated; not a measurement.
{"formula": "Zr2NiP2", "space_group": "P6_3/mmc", "property": "Seebeck coefficient against doping and temperature", "of": {"carriers": "electrons"}, "method": {"name": "Boltzmann equation at a constant relaxation time, on r²SCAN's bands with spin–orbit coupling", "program": "The DFT code and BoltzTraP2 26.3.1", "known_error": "In our tests on six undoped semimetals at 300 K, it had the wrong sign in four, and missed the measured coefficients by 9 to 177 μV/K. In later tests with the DFT code on ScAs and WSi₂, whose bands overlap by over 1 eV, it had the right signs, and missed their small coefficients by up to 7 μV/K. Our only test on a doped crystal whose bands overlap by over 0.1 eV in r²SCAN was Cu₃SbSe₄, which is really a semiconductor, and there it missed measured coefficients by up to 340 μV/K. Our checks add no k-points between the lines that a note describes, so a value can occasionally be off by several times what they show, above all where many bands cross near an edge, as in a supercell."}, "notes": ["Each mass is that of one parabolic band with as many electrons and the same conductivity or Seebeck coefficient. Those are of the electrons alone, and count the undoped crystal's own among them.", "The values without an axis are for grains of all orientations side by side.", "While one sign of carrier conducts, the coefficient depends on how the relaxation time changes with energy, and not on its length. The second set of values has scattering in proportion to the density of states, which in doped crystals missed measurements by more, nearly always falling short, and sometimes had the wrong sign. Among undoped semimetals it had the measured sign in CoSi, NbP, NbAs, TaAs and ScAs, but on r²SCAN's bands not in Fe₂VAl.", "Doping only moves the Fermi level in the static crystal's bands, which is crude at 10²¹ per cm³. Phonon drag and polarons are left out, and whether the crystal can be so doped or so heated isn't calculated."], "caution": "Some of these results are doubtful; see the notes after them.", "structure": {"cell": {"a": 3.753, "c": 13.162}, "sites": [["Zr", "4f", "1/3", "2/3", 0.6102], ["Ni", "2b", 0, 0, 0.25], ["P", "2a", 0, 0, 0], ["P", "2c", "1/3", "2/3", 0.25]], "relaxed_in": "r²SCAN", "starting_structure": "a calculated one from the Materials Project"}, "values": {"net_doping_per_cm3": [1e+18, 1e+19, 1e+20, 1e+21], "seebeck_coefficient_microvolt_per_K": {"300 K": [-12, -13, -14, -19], "600 K": [-22, -23, -24, -33], "900 K": [-29, -29, -31, -42]}, "seebeck_coefficient_with_scattering_by_density_of_states_microvolt_per_K": {"300 K": [-16, -16, -15, -8], "600 K": [-21, -21, -21, -14], "900 K": [-17, -17, -18, -14]}, "seebeck_coefficient_by_axis_microvolt_per_K": {"a": {"300 K": [-11, -11, -12, -16], "600 K": [-17, -18, -19, -27], "900 K": [-20, -21, -22, -33]}, "c": {"300 K": [-16, -17, -18, -26], "600 K": [-34, -34, -36, -45], "900 K": [-48, -48, -50, -60]}}, "conductivity_over_relaxation_time_1e18_per_ohm_m_s": {"300 K": [110, 110, 120, 150], "600 K": [120, 120, 120, 150], "900 K": [130, 130, 130, 150]}, "conductivity_over_relaxation_time_by_axis_1e18_per_ohm_m_s": {"a": {"300 K": [120, 120, 120, 150], "600 K": [130, 130, 130, 150], "900 K": [130, 130, 130, 150]}, "c": {"300 K": [100, 100, 110, 140], "600 K": [110, 110, 110, 150], "900 K": [120, 120, 120, 150]}}, "undoped_seebeck_coefficient_microvolt_per_K": {"300 K": -12, "600 K": -22, "900 K": -29}, "undoped_seebeck_coefficient_with_scattering_by_density_of_states_microvolt_per_K": {"300 K": -16, "600 K": -21, "900 K": -17}, "undoped_seebeck_coefficient_by_axis_microvolt_per_K": {"a": {"300 K": -11, "600 K": -17, "900 K": -20}, "c": {"300 K": -16, "600 K": -34, "900 K": -48}}, "undoped_conductivity_over_relaxation_time_1e18_per_ohm_m_s": {"300 K": 110, "600 K": 120, "900 K": 130}, "undoped_conductivity_over_relaxation_time_by_axis_1e18_per_ohm_m_s": {"a": {"300 K": 120, "600 K": 130, "900 K": 130}, "c": {"300 K": 100, "600 K": 110, "900 K": 120}}, "undoped_carriers_of_each_sign_per_cm3": {"300 K": 7.7e+20, "600 K": 8.6e+20, "900 K": 9.8e+20}, "fermi_level_above_the_conduction_band_bottom_eV": {"300 K": [0.34, 0.34, 0.35, 0.45], "600 K": [0.34, 0.34, 0.35, 0.44], "900 K": [0.34, 0.34, 0.35, 0.43]}, "conductivity_mass_in_electron_masses": {"300 K": [0.28, 0.28, 0.28, 0.33], "600 K": [0.29, 0.29, 0.3, 0.34], "900 K": [0.32, 0.32, 0.32, 0.36]}, "seebeck_mass_in_electron_masses": {"300 K": [0.94, 0.95, 0.99, 1.2], "600 K": [1.0, 1.0, 1.0, 1.2], "900 K": [1.1, 1.1, 1.1, 1.2]}, "highest_power_factor_over_relaxation_time_1e10_W_per_m_K2_s": {"300 K": 5.4, "600 K": 16, "900 K": 27}, "doping_at_that_power_factor_per_cm3": {"300 K": 1e+21, "600 K": 1e+21, "900 K": 1e+21}, "seebeck_coefficient_at_that_power_factor_microvolt_per_K": {"300 K": -19, "600 K": -33, "900 K": -42}, "overlap_of_these_bands_eV": 0.72}, "ground_state": {"method": "r²SCAN", "program": "dft", "energy_above_hull_meV_per_atom": 0, "magnetic_order": "none"}, "notes_on_the_results": {"notes": ["The undoped crystal's own electrons and holes change the coefficient by 10 μV/K or more up to 10²¹ per cm³ at 300 K, up to 10²¹ at 600 K and up to 10²¹ at 900 K, and the second set's often at heavier doping and lower temperature too. Those values hang on the overlap, and on giving electrons and holes the same relaxation time. r²SCAN can close a real gap. HSE06 gives these bands no gap.", "The bands have an overlap of 0.72 eV, against an overlap of 0.73 eV without spin–orbit coupling. A narrow gap or an overlap can change much with the method, and these results with it.", "The sums count the calculated bands' states within 1.2 eV of the band edges, with BoltzTraP2's limit on the Fermi function's argument (fd._FD_XMAX) set to 60. For the second set, our script finds the mean squared velocity at each energy in bins of 0.005 meV, on up to eight randomly shifted k-meshes.", "BoltzTraP2 interpolated the bands from 1,994 k-points that symmetry leaves distinct, and misses further points in and around the overlap by about 3 meV. The crystal's lattice planes lie up to 13.2 Å apart, so each k-point near a band edge was put on a line of 12 across the zone, at right angles to those planes. As a check, the sums were repeated with lines of half as many, and with a Fourier series that is smoother from one line to the next, and on a coarser mesh of the interpolated bands, each time with other random shifts. That changes the given tables of Seebeck coefficients and conductivities by 4% or less, with a coefficient's size taken as at least 86 μV/K and at most 500.", "If the real crystal has a gap, even HSE06 may leave it too narrow or closed, since the structure was relaxed without one, which can move the bonds that set it.", "The undoped values hang on the overlap, and the coefficient above all on the assumption that electrons and holes have the same relaxation time.", "The highest power factor is sought among the dopings of 10¹⁷ to 10²¹ per cm³ that give the coefficient the carriers' own sign, and leave the Fermi level within 0.5 eV of the overlap. At 300, 600 and 900 K it is still rising at one of those limits. At 300, 600 and 900 K its coefficient is under 100 μV/K in size, so the carriers' own conduction of heat would leave a poor thermoelectric."]}, "run_times": {"this_property": ["r²SCAN+SOC single point with band energies, 10 runs (10 atoms, 484 k-points): from 15 s (bands at 28 k-points) to 1.9 min (bands at 227 k-points) on 16 vCPUs, summing to 8.8 min.", "BoltzTraP2, band interpolation and Boltzmann transport, 4 runs (10 atoms, 15 bands): from 95 s to 2.4 min (both of those: 1,994 irreducible k-points) on 4 vCPUs, summing to 8.0 min.", "Together these used 2.9 vCPU-hours."]}}